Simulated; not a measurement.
{"formula": "GeO2", "space_group": "P3_121", "property": "a dopant's or impurity's charge states, levels and formation energy", "of": {"defect": "Zr on Ge's site"}, "series": ["Guests on Ge's site in GeO2 (P3_121)", "Zr on Ge's site in different crystals"], "results": {"r²SCAN": {"method": {"name": "r²SCAN supercell at one k-point, searched from several starting structures in PBEsol, corrected for its size, and set against HSE06's band edges, with the energies of the states that are stable or nearly so from a larger supercell of 162 atoms", "program": "VASP 6.6.1 for the supercells and the alignment of the band edges, and our DFT code for the host's permittivities, gap in HSE06 and competing phases, with our own scripts for the search, the relaxations and the size correction", "known_error": "As it's run here, against 33 measured levels of 4d and 5d metals on a site (21 in Si or Ge), this method was 0.18 eV off on average, or 14% of the gap (35% at worst), and mostly too high, where guessing mid-gap is 26% off. Any that it didn't find in the gap (5) count as at its edge. That passed our mark. The tests of the method as it's run here weren't blind: the calculation, and our rules for which values count, were refined after results on those cases had been seen, though nothing was fitted to them. Localised holes have come out as much as 0.8 eV too deep, which for Zn in Ga₂O₃ was 108% of the measured depth. Formation energies were checked only for 8 interstitial 3d metals in Si, and were 0.43 eV (16%) from measured ones on average, and mostly too low.", "formation_energies": "They are VASP's, all raised by 0.10 eV, which is our DFT code's difference from it on single points at a charge of 0, each with its own elements. That is because VASP's PAW files here are lighter."}, "values": {"host_band_gap_in_HSE06_eV": 5.49, "stable_charges": [2, 1, 0], "transition_levels": [{"charges": "+2/+1", "above_valence_band_eV": null, "below_conduction_band_eV": null}, {"charges": "+1/0", "rests_on": "the carrier's orbital in the distorted cell without it, which avoids self-interaction", "above_valence_band_eV": 1.1, "below_conduction_band_eV": 4.38, "kind": "hole localised at the defect"}], "formation_energy_with_fermi_level_at_valence_band_top_eV": {"+2": 0.16, "+1": 0.48, "0": 1.58}, "formation_energy_with_fermi_level_in_mid_gap_eV": 1.58, "growth_for_these_energies": {"favours_the_defect": "most", "chemical_potentials_from_elements_at_0_K_eV": {"Zr": -6.26, "Ge": 0.0}, "in_equilibrium_with": ["solid ZrGeO₄ from the Materials Project"]}, "unpaired_electrons": {"+2": 0, "+1": 1, "0": 0}, "capture_of_a_carrier": {"charge_before": 1, "captures": "electron", "zero_phonon_line_eV": 4.38, "relaxation_energy_eV": 1.89, "mean_phonon_energy_meV": 44, "huang_rhys_factor": 42.6, "classical_barrier_to_nonradiative_capture_eV": 0.83, "emission_peak_if_radiative_eV": 2.5, "emission_width_at_300_K_eV": 0.82}, "further_charges_may_be_stable": true}, "bader_charges": {"method": "Bader's partition of r²SCAN's density in our DFT code, on VASP's structures and spins, in units of e. They are usually much smaller than formal charges.", "by_the_cell's_charge": {"+2": {"guest": 2.66, "atom_that_it_replaces": 2.53, "nearest_neighbours": [{"element": "O", "count": 4, "mean_charge": -1.12, "in_the_perfect_crystal": -1.27}]}, "0": {"guest": 2.64, "atom_that_it_replaces": 2.53, "nearest_neighbours": [{"element": "O", "count": 4, "mean_charge": -1.27, "in_the_perfect_crystal": -1.27}]}}}, "second_code": {"method": "Our DFT code repeated the stable states in r²SCAN as single points on VASP's structures and spins, with its own PAW files and its own energies of the elements. It then searched each for a lower electronic state, with the spin free and the atoms held. The structures, the band edges, any change in a larger supercell and any hydrogen-like estimate are taken from the first calculation, so those aren't checked. For a localised carrier only the closed shell at its structure was repeated, since its energy is taken from that.", "levels_above_valence_band": {"(+1/0)": {"VASP_eV": 1.1, "dft_eV": 1.02, "difference_as_percent_of_the_gap": -1.5}}, "formation_energy_from_the_elements_in_mid_gap": {"VASP_eV": -4.77, "dft_eV": -4.67, "difference_as_percent": 2.0}, "search_by_charge": {"+2": "It found no state more than 0.05 eV lower.", "0": "It found no state more than 0.05 eV lower."}}}, "HSE06": {"method": {"name": "HSE06 supercell at one k-point, with the atoms relaxed from where r²SCAN left them after a search in PBEsol, and corrected for its size, with r²SCAN's changes of energy in a larger supercell of 162 atoms", "program": "Our DFT code, after the semilocal runs in VASP 6.6.1, with our own scripts for the search, the relaxations and the size correction", "known_error": "As it's run here, against 33 measured levels of 4d and 5d metals on a site (21 in Si or Ge), this method was 0.12 eV off on average, or 10% of the gap (32% at worst), and mostly too high, where guessing mid-gap is 26% off. Any that it didn't find in the gap (6) count as at its edge. That passed our mark. The tests of the method as it's run here weren't blind: the calculation, and our rules for which values count, were refined after results on those cases had been seen, though nothing was fitted to them. It usually binds a localised hole less deeply than the study in r²SCAN does."}, "values": {"host_band_gap_eV": 5.59, "stable_charges": [2, 0], "transition_levels": [{"charges": "+2/0", "above_valence_band_eV": 0.65, "below_conduction_band_eV": 4.94}], "further_charges_may_be_stable": true}}, "DD-RSH-CAM": {"method": {"name": "DD-RSH-CAM supercell at one k-point, with the atoms relaxed from where r²SCAN left them after a search in PBEsol, and corrected for its size, with r²SCAN's changes of energy in a larger supercell of 162 atoms", "program": "Our DFT code, after the semilocal runs in VASP 6.6.1, with our own scripts for the search, the relaxations and the size correction", "known_error": "As it's run here, against 31 measured levels of 4d and 5d metals on a site (21 in Si or Ge), this method was 0.17 eV off on average, or 13% of the gap (32% at worst), and mostly too high, where guessing mid-gap is 25% off. Any that it didn't find in the gap (6) count as at its edge. That passed our mark. It gave no value for 2 more. The tests of the method as it's run here weren't blind: the calculation, and our rules for which values count, were refined after results on those cases had been seen, though nothing was fitted to them. Localised holes have come out over 1 eV too deep, which for Li in MgO is over 150% of the measured depth."}, "values": {"host_band_gap_eV": 8.38, "stable_charges": [2, 1, 0], "transition_levels": [{"charges": "+2/+1", "above_valence_band_eV": 2.08, "below_conduction_band_eV": 6.3}, {"charges": "+1/0", "above_valence_band_eV": 2.21, "below_conduction_band_eV": 6.17}], "capture_of_a_carrier": {"charge_before": 1, "captures": "electron", "zero_phonon_line_eV": 6.17, "relaxation_energy_eV": 2.6, "mean_phonon_energy_meV": 45, "huang_rhys_factor": 58.1, "classical_barrier_to_nonradiative_capture_eV": 1.22, "emission_peak_if_radiative_eV": 3.57, "emission_width_at_300_K_eV": 0.96}, "further_charges_may_be_stable": true}}}, "formation_energy_from_the_elements_in_mid_gap": {"about": "The guest comes from its element at 0 K, and any atom that it replaces returns to its own, so no compound limits their chemical potentials. The Fermi level is in the middle of HSE06's gap, and each method has its own lowest charge there. The elements have r²SCAN's structures and magnetic orders in each method, but for weak moments and moves worth under 0.05 eV, and any change that r²SCAN found in a larger supercell is added in each. Unless it's noted otherwise, the r²SCAN and rev-vdW-DF2 values are VASP's, shifted by our DFT code's difference from it on single points in r²SCAN. The HSE06 value comes from the same code and supercells as its levels, with no dispersion forces. The rev-vdW-DF2 value comes from single points in VASP on r²SCAN's structures and spins, at each charge within 0.5 eV of the lowest in r²SCAN. HSE06's and rev-vdW-DF2's formation energies haven't been checked against measurements. HSE06's value rests on elemental Zr, and a hybrid is poorly suited to a metal with partly filled d bands.", "r²SCAN": {"program": "VASP, shifted towards our DFT code", "charge": 0, "energy_eV": -4.67}, "HSE06": {"program": "our DFT code", "charge": 0, "energy_eV": -4.47, "by_charge_with_fermi_level_at_valence_band_top_eV": {"+2": -5.77, "0": -4.47}}, "rev-vdW-DF2": {"program": "VASP, shifted towards our DFT code", "charge": 0, "energy_eV": -4.6}, "agreement": {"on_the_sign": "they agree", "spread_eV": 0.2, "spread_as_percent_of_the_mean_size": 4}}, "explaining_quantities": {"about": "These are for the first supercell, and the charges that came out stable, except those whose energy is only an estimate. Each functional relaxes from the last one's structure, and stops once it's predicted to gain under 8 meV more (16 in r²SCAN, after its first step), so distances may be a few hundredths of an Å off its own minimum, or still the last one's. One k-point can split bonds that should be equal, by as much as 6% for a soft centre in a narrow gap, and so a splitting of that size doesn't show a real distortion. A guest's move off its site may be false too. Orbitals are Kohn–Sham ones at the supercell's one k-point, which misses the band edges, and count from that functional's own valence-band top with no correction for the cell's charge, so they aren't transition levels. The nearest atoms needn't all be bonded.", "host_band_edges_on_r²SCAN's_structure_with_the_mean_potentials_aligned": {"r²SCAN": {"valence_band_top_eV": 0.0, "conduction_band_bottom_eV": 4.24}, "HSE06": {"valence_band_top_eV": -0.88, "conduction_band_bottom_eV": 4.61}}, "host_static_permittivity_in_r²SCAN_principal_values": [5.9, 5.9, 6.0], "r²SCAN": {"moments_and_shares": "within VASP's atomic spheres", "nearest_atoms_of_the_replaced_atom_Å": {"O": [1.76, 1.76, 1.77, 1.77]}, "by_charge": {"+2": {"nearest_atoms_Å": {"O": [1.89, 1.92, 2.17, 2.19, 2.36]}, "guest_off_its_site_Å": 1.41, "largest_move_of_a_host_atom_Å": 1.18, "the_cell's_moment_μB": 0, "highest_filled_orbital": {"eV": 0.11, "percent_on_the_guest": 0}, "lowest_empty_orbital": {"eV": 3.89, "percent_on_the_guest": 4}}, "+1": {"nearest_atoms_Å": {"O": [1.91, 1.92, 1.94, 2.3, 2.36]}, "guest_off_its_site_Å": 0.79, "largest_move_of_a_host_atom_Å": 0.42, "percent_of_the_trapped_carrier_on_the_guest": 0}, "0": {"nearest_atoms_Å": {"O": [1.96, 1.96, 1.97, 1.97]}, "guest_off_its_site_Å": 0.12, "largest_move_of_a_host_atom_Å": 0.28, "the_cell's_moment_μB": 0, "highest_filled_orbital": {"eV": 0.16, "percent_on_the_guest": 1}, "lowest_empty_orbital": {"eV": 4.61, "percent_on_the_guest": 1}}}}, "HSE06": {"moments_and_shares": "Hirshfeld's and Voronoi's, in our DFT code", "nearest_atoms_of_the_replaced_atom_Å": {"O": [1.74, 1.74, 1.74, 1.74]}, "by_charge": {"+2": {"nearest_atoms_Å": {"O": [1.9, 2.15, 2.2]}, "guest_off_its_site_Å": 1.42, "largest_move_of_a_host_atom_Å": 1.15, "the_cell's_moment_μB": 0, "highest_filled_orbital": {"eV": 0.06, "percent_on_the_guest": 0}, "lowest_empty_orbital": {"eV": 5.58, "percent_on_the_guest": 5}}, "0": {"nearest_atoms_Å": {"O": [1.94, 1.94, 1.95, 1.95]}, "guest_off_its_site_Å": 0.13, "largest_move_of_a_host_atom_Å": 0.29, "the_cell's_moment_μB": 0, "highest_filled_orbital": {"eV": 0.1, "percent_on_the_guest": 1}, "lowest_empty_orbital": {"eV": 6.18, "percent_on_the_guest": 1}}}}, "DD-RSH-CAM": {"moments_and_shares": "Hirshfeld's and Voronoi's, in our DFT code", "nearest_atoms_of_the_replaced_atom_Å": {"O": [1.71, 1.71, 1.72, 1.72]}, "by_charge": {"+2": {"nearest_atoms_Å": {"O": [1.85, 1.89, 2.13, 2.2]}, "guest_off_its_site_Å": 1.45, "largest_move_of_a_host_atom_Å": 1.13, "the_cell's_moment_μB": 0, "highest_filled_orbital": {"eV": 0.06, "percent_on_the_guest": 0}, "lowest_empty_orbital": {"eV": 8.45, "percent_on_the_guest": 10}}, "+1": {"nearest_atoms_Å": {"O": [1.89, 1.89, 1.9, 2.33]}, "guest_off_its_site_Å": 0.85, "largest_move_of_a_host_atom_Å": 0.4, "the_cell's_moment_μB": 1, "moment_on_the_guest_μB": 0.0, "highest_filled_orbital": {"eV": 0.02, "percent_on_the_guest": 1}, "lowest_empty_orbital": {"eV": 6.09, "percent_on_the_guest": 2}}, "0": {"nearest_atoms_Å": {"O": [1.92, 1.93, 1.93, 1.93]}, "guest_off_its_site_Å": 0.12, "largest_move_of_a_host_atom_Å": 0.29, "the_cell's_moment_μB": 0, "highest_filled_orbital": {"eV": 0.12, "percent_on_the_guest": 1}, "lowest_empty_orbital": {"eV": 9.0, "percent_on_the_guest": 1}}}}}, "structure": {"host": {"relaxed_in": "r²SCAN", "relaxed_by": "our DFT code", "cell": {"a": 4.988, "c": 5.674}, "sites": [["Ge", "3a", 0.4511, 0, "1/3"], ["O", "6c", 0.093, 0.6968, 0.4232]], "starting_structure": "a measured one from the Crystallography Open Database"}, "defect_in_r²SCAN": {"supercell_vectors_Å": [[-4.988, -8.639, 0.0], [-9.975, 0.0, 0.0], [0.0, 0.0, -11.349]], "the_16_nearest_atoms_from_the_guest_by_charge_Å": {"+2": [["O", -0.16, 1.24, -1.41], ["O", 1.75, 0.23, 0.75], ["O", 0.32, -2.0, -0.76], ["O", -0.61, 1.42, 1.55], ["O", 1.29, -1.23, -1.55], ["O", -2.5, 0.08, 0.34], ["O", -0.54, -1.79, 1.81], ["Ge", -2.34, 1.7, 1.1], ["Ge", 0.52, -2.97, 0.9], ["Ge", 2.73, 1.66, 1.1], ["Ge", 0.17, 2.2, -2.86], ["Ge", 0.29, 2.11, 3.01], ["O", 2.58, 2.63, -0.35], ["O", -2.48, 2.77, -0.26], ["O", -2.98, -0.74, -2.29], ["Ge", -3.86, -0.32, -0.84]], "+1": [["O", -0.76, 1.15, -1.33], ["O", -0.73, -1.77, 0.18], ["O", 1.66, 0.08, 1.01], ["O", 1.43, -0.65, -1.68], ["O", -0.99, 1.35, 1.66], ["Ge", 2.39, 1.63, 1.42], ["O", 2.02, 2.56, -0.04], ["Ge", -0.4, -2.91, 1.49], ["O", -3.28, 0.09, 0.79], ["Ge", -2.76, 1.68, 1.31], ["Ge", -0.43, 2.27, -2.63], ["O", -1.23, -2.07, -2.85], ["O", 1.31, -3.02, 1.88], ["Ge", -0.21, 2.04, 3.19], ["O", -1.14, -2.15, 2.91], ["Ge", 2.1, -2.2, -2.38]], "0": [["O", -1.1, -1.5, 0.61], ["O", -1.1, 1.51, -0.61], ["O", 1.18, -0.37, -1.53], ["O", 1.19, 0.36, 1.52], ["O", -1.5, 1.73, 2.31], ["O", -1.5, -1.74, -2.32], ["Ge", 1.84, 1.91, 1.97], ["Ge", 1.84, -1.91, -1.98], ["O", 1.58, 2.88, 0.5], ["O", 1.59, -2.88, -0.51], ["Ge", -0.82, -2.55, 1.98], ["Ge", -0.81, 2.55, -1.99], ["O", 0.9, -2.69, 2.39], ["O", 0.9, 2.68, -2.4], ["O", -3.8, 0.41, 1.38], ["O", -3.8, -0.41, -1.39]]}}}, "notes": {"on all the methods": ["Charges from +2 to −2 were calculated, in a supercell of 72 atoms whose images lie 10.0 Å apart. There, at one mean-value k-point, away from Γ, VASP relaxed 40 defect structures with PBEsol, and then, with r²SCAN, the best at each charge that the defect held. A relaxation stops, often at its first step in the second functional, once it is predicted to gain under 4 meV more in the first or 8 meV in the second (16 after its first step), and that gain is counted. One that runs out of steps may have up to 50 meV left. The size correction (after Kumagai and Oba) uses a static permittivity of 5.9 to 6.0 by axis. Of the structures in PBEsol, 16 began from random distortions, at charges of +2 and 0, and seven of these came to no usable end. Where PBEsol left other forms near the best there, the lowest few were relaxed in r²SCAN too. Last, two in PBEsol began from the best structure of a nearby charge. That stage found no clearly lower state that is counted.", "The search didn't go past a charge of +2, at which two O are bonded to each other. Such a state can often take a further hole, so a higher charge may be stable.", "An electron that might trap itself beside it wasn't sought.", "This Zr has no valence electron left to give once the defect's charge is 0, so at +2 the further holes are on the host's atoms.", "Only the nearest neighbours are listed, so longer bonds may be left out.", "Every value leaves out spin–orbit coupling, which in r²SCAN hardly changes the host's gap.", "The host was relaxed with its symmetry kept. On a coarser k-mesh that both codes took, VASP's gap with the supercell's PAW files differs from our DFT code's in HSE06 by −0.032 eV (−0.6%), and in DD-RSH-CAM by −0.039 eV (−0.5%).", "DD-RSH-CAM's share of exact exchange comes from the electronic permittivity in r²SCAN, and wasn't made self-consistent. Fitted to the screening in the random-phase approximation on r²SCAN's bands, its inverse range is 1.37 Å⁻¹.", "The search can still miss a lower structure. In 91 settled defects of a random sample, twelve further random starting structures at each charge that they held lowered the least energy at some Fermi level by over 0.1 eV in 11, in r²SCAN's first supercell. The median of those falls was 0.4 eV (17% of the gap), and the largest 1.9 eV. Counting unstable charges too, 27 of 424 states fell by over 0.1 eV. This record's values include no such further random structures.", "To scale any error here, 0.1 eV is 1.8% of this crystal's gap in HSE06. The tests and other runs of ours that the methods' notes cite mostly used earlier builds of the programs."], "on r²SCAN": ["Aligned by the mean electrostatic potential, HSE06's valence-band top lies 0.88 eV below r²SCAN's, and its conduction-band bottom 0.37 eV above r²SCAN's, whose gap is 4.24 eV with the supercell's settings. Unless it is said below, a deep level stays put while those edges move, so its depth changes by that edge's shift.", "With r²SCAN, VASP also relaxed the states that are stable or nearly so in a larger supercell, of 162 atoms whose images lie 14.3 Å apart, and corrected them likewise. That changed their energies by −0.31 eV at +2, 0.00 eV at +1 with the hole trapped and −0.02 eV at 0. The results include those changes, while the structures and the relaxation that follows a capture are the first cell's. Any other charge takes the change of the nearest one that was repeated without a trapped carrier. Counting from the valence-band top, the first cell alone gave (+2/+1) unsettled at 0.01 eV; (+1/0) at 1.12 eV.", "The level (+2/+1) isn't settled, since if the localised hole comes out too deep, it comes out too near the valence band. The crossing (+2/0) doesn't depend on that, and lies 0.71 eV above the valence-band top. At the level (+1/0) the hole is localised on a single O (one with 1 Ge and 1 Zr neighbours). Its energy is taken from the orbital that it empties, in the distorted cell with that orbital filled, since r²SCAN would spread it out, and moves with the valence-band top from r²SCAN to HSE06.", "At a charge of 0, it has 4 O at 1.96 Å, where Ge had 4 O at 1.75 Å. At a charge of +2, it has 4 O at 1.89 to 2.19 Å, where Ge had 4 O at 1.75 Å (of which 1 O is now 2.36 Å away), and lies 1.4 Å off the site, and one O atom has moved 1.2 Å off its site, and two O have formed a bond of 1.47 Å. At a charge of +1 the defect has the localised hole. 84% of its orbital is on one O. The O's bond to Ge, of 1.74 Å, lengthens by 0.08 Å, and its bond to Zr, of 1.97 Å, lengthens by 0.33 Å. The angle between those two bonds opens from 126° to 138°.", "At a charge of +1 the defect can capture an electron from the conduction-band bottom, which frees 4.38 eV. The atoms then move, by 8.4 amu^½ Å in mass-weighted distance, and give 1.89 eV to phonons, so the emission peaks at 2.50 eV. Of that relaxation, 0.32 eV is the correction for the cell's size, mostly for the ions' polarisation beyond it. The motion and its forces are only those within the cell. By the forces that set off that motion, the phonons' mean energy is 44 meV, and so the Huang–Rhys factor is 43. That makes the band 0.68 eV wide at half its height in the cold, and 0.82 eV at 300 K. The two states' parabolas cross 0.83 eV up, which is the classical barrier to capture without light. Any error in HSE06's gap passes into these energies. Stiff modes rule the phonons' mean energy, so the Huang–Rhys factor is a lower bound. This isn't the light of a transition within Zr's own d or f shells, which wasn't calculated. In our tests of an earlier version of this method in GaN, emission peaks were 0.15 to 0.9 eV too low, or 4 to 26% of its gap.", "Where Zr has a partly filled d or f shell, its levels are less sure, since r²SCAN misplaces such a shell.", "By this method a hole also traps itself in the perfect crystal, by 0.81 eV, so no more than the rest of its depth binds it to the defect.", "These numbers aren't settled, and are only for information. Counted from the valence-band top, the runs put the level (+2/+1) at 0.32 eV.", "O₂ is taken as no richer than at 1000 K and 1 bar, and all else is at 0 K.", "HSE06 often makes so wide a gap too narrow, by a few tenths of an eV or, in the widest, by over 2 eV, so levels may lie further from one edge or both than is given, and one just inside the true gap may be missed. The edges' error also passes into the formation energies of charged states, and of those with a shallow or localised carrier.", "At a charge of +2, some of the holes are in a bond between the host's own O atoms. In r²SCAN the lowest such bond that we found in the perfect crystal, calculated likewise, has its own level (+2/0) 0.25 eV above the valence-band top.", "The chemical potentials rest on energies at 0 K in r²SCAN, by our DFT code, of the elements, the host and any competing phases, each relaxed within its symmetry and searched for lower magnetic states in small cells. Those phases were picked from lists of known and predicted crystals by earlier calculations and learned potentials' estimates, so one may have been missed. Unmeasured cells that seem to be only the host with a little of the guest weren't counted.", "The formation energy depends only on the difference between the two chemical potentials, and other pairs may give the same."], "on HSE06": ["Our DFT code then relaxed the perfect cell and four of the defect's structures in HSE06, on the same lattice. The perfect cell's atoms moved by up to 0.06 Å, which gained 0.86 eV, and the defect's structures were given the same moves beforehand. The valence-band top and the gap of 5.58 eV are HSE06's by our DFT code for the crystal's own cell, whose atoms were relaxed likewise, but on a k-mesh and with its symmetry kept. That widened the gap by 0.10 eV.", "At each structure's end our DFT code searched for a lower electronic state, with the net spin free. The atoms were held in that search, so it can miss a state that is lower only once they have moved. For the states that count it found none more than 0.03 eV lower.", "With r²SCAN, VASP also relaxed the states that are stable or nearly so in a larger supercell, of 162 atoms whose images lie 14.3 Å apart, and corrected them likewise. That changed their energies by −0.31 eV at +2, 0.00 eV at +1 and −0.02 eV at 0. HSE06 wasn't run in that cell, and its energies at those charges are given the same changes. Any other charge takes the change of the nearest one that was repeated without a trapped carrier. Where its own hole is spread and not trapped, that state takes the change of the one without it.", "As the Fermi level rises through the gap, the defect's charge goes from +2 to 0. (+2/0) lies 0.65 eV above the valence-band top and 4.94 eV below the conduction-band bottom. It takes more than one electron at once (negative U), and there the charge +1 lies 0.26 eV higher. No negative state was found to be stable in the gap.", "Counting from the valence-band top, the study from r²SCAN's energies, in HSE06's gap of 5.49 eV on r²SCAN's structure, has (+2/+1) unsettled at 0.32 eV; (+1/0) at 1.10 eV. That study's energy at a charge of +1 isn't plain r²SCAN's, whose self-interaction tends to spread a carrier. The trapped hole's energy is taken from its orbital, as calculated in the same structure without that carrier.", "At a charge of 0, it has 4 O at 1.94 Å, where Ge had 4 O at 1.72 Å.", "The defect's own relaxation in HSE06 gained 0.12 eV at +2, 0.06 eV at +1 and 0.01 eV at 0. With self-interaction taken out, the study in r²SCAN traps a hole 1.10 eV from the valence-band top, at a charge of +1. Methods can differ by half an eV or more on such a carrier, even on one structure.", "The following capture's numbers are only for information, and aren't settled, since one of its two states isn't counted as stable. At a charge of +2 the defect can capture an electron from the conduction-band bottom, which frees 4.68 eV. The atoms then move, by 12.4 amu^½ Å in mass-weighted distance, and give 4.50 eV to phonons, so the emission peaks at 0.18 eV. Of that relaxation, 0.27 eV is the correction for the cell's size, mostly for the ions' polarisation beyond it. The motion and its forces are only those within the cell. By the forces that set off that motion, the phonons' mean energy is 40 meV, and so the Huang–Rhys factor is 112. That makes the band 1.00 eV wide at half its height in the cold, and 1.24 eV at 300 K. The two states' parabolas cross 0.00 eV up, which is the classical barrier to capture without light. Any error in HSE06's gap passes into these energies. This capture is at the level (+2/+1), 0.91 eV above the valence-band top and 4.68 eV below the conduction-band bottom. That isn't among the levels above, since the state at a charge of +1 misses being stable by 0.26 eV where it comes nearest. In that state, with one unpaired electron and 87% of the atoms' spin on one O, it has 4 O at 1.91 to 2.31 Å, where Ge had 4 O at 1.72 Å, and lies 0.8 Å off the site.", "Where Zr has a partly filled d or f shell, its levels are less sure, since its starting structures and spins come from semilocal functionals, and a hybrid too can misplace such a shell.", "In the study in r²SCAN, the last hole at a charge of +2 is bound hardly more deeply, if at all, than one that traps itself in the perfect crystal, which gains 0.81 eV with its self-interaction avoided. So it may belong or pass to the host, and that charge may not be stable. HSE06 often makes so wide a gap too narrow, by a few tenths of an eV or, in the widest, by over 2 eV, so levels may lie further from one edge or both than is given, and one just inside the true gap may be missed.", "At a charge of +2, some of the holes are in a bond between the host's own O atoms. In HSE06 the lowest such bond that we found in the perfect crystal, calculated likewise, has its own level (+2/0) 0.27 eV above the valence-band top. To move two of the defect's holes into one far away would cost 0.76 eV at +2."], "on DD-RSH-CAM": ["Our DFT code then relaxed the perfect cell and four of the defect's structures in DD-RSH-CAM, on the same lattice. The perfect cell's atoms moved by up to 0.12 Å, which gained 3.44 eV, and the defect's structures were given the same moves beforehand. The valence-band top and the gap of 8.38 eV are DD-RSH-CAM's by our DFT code for the crystal's own cell, whose atoms were relaxed likewise, but on a k-mesh and with its symmetry kept. That widened the gap by 0.43 eV. DD-RSH-CAM's share of exact exchange falls from 100% at short range to 34% at long range, which is the inverse of the crystal's electronic permittivity, and is half way between at 0.3 Å.", "At each structure's end our DFT code searched for a lower electronic state, with the net spin free. The atoms were held in that search, so it can miss a state that is lower only once they have moved. For the states that count it found none more than 0.03 eV lower.", "With r²SCAN, VASP also relaxed the states that are stable or nearly so in a larger supercell, of 162 atoms whose images lie 14.3 Å apart, and corrected them likewise. That changed their energies by −0.31 eV at +2, 0.00 eV at +1 and −0.02 eV at 0. DD-RSH-CAM wasn't run in that cell, and its energies at those charges are given the same changes. Any other charge takes the change of the nearest one that was repeated without a trapped carrier. Where its own hole is spread and not trapped, that state takes the change of the one without it.", "As the Fermi level rises through the gap, the defect's charge goes from +2 to +1, then 0. (+2/+1) lies 2.08 eV above the valence-band top and 6.30 eV below the conduction-band bottom. (+1/0) lies 2.21 eV above the valence-band top and 6.17 eV below the conduction-band bottom. No negative state was found to be stable in the gap.", "Counting from the valence-band top, the study from r²SCAN's energies, in HSE06's gap of 5.5 eV, has (+2/+1) unsettled at 0.32 eV; (+1/0) at 1.10 eV. That puts (+1/0) 4.38 eV below HSE06's conduction-band bottom. That study's energy at a charge of +1 isn't plain r²SCAN's, whose self-interaction tends to spread a carrier. The trapped hole's energy is taken from its orbital, as calculated in the same structure without that carrier.", "At a charge of 0, it has 4 O at 1.93 Å, where Ge had 4 O at 1.70 Å. At a charge of +1, with one unpaired electron and 92% of the atoms' spin on one O, it has 3 O at 1.89 Å, where Ge had 4 O at 1.70 Å (of which 1 O is now 2.33 Å away), and lies 0.8 Å off the site. At a charge of +2, it has 4 O at 1.85 to 2.20 Å, where Ge had 4 O at 1.70 Å (of which 1 O is now 2.37 Å away), and lies 1.4 Å off the site, and one O atom has moved 1.1 Å off its site, and two O have formed a bond of 1.41 Å.", "The defect's own relaxation in DD-RSH-CAM gained 0.41 eV at +2, 0.16 eV at +1 and 0.04 eV at 0. With self-interaction taken out, the study in r²SCAN traps a hole 1.10 eV from the valence-band top, at a charge of +1. Methods can differ by half an eV or more on such a carrier, even on one structure.", "At a charge of +1 the defect can capture an electron from the conduction-band bottom, which frees 6.17 eV. The atoms then move, by 8.7 amu^½ Å in mass-weighted distance, and give 2.60 eV to phonons, so the emission peaks at 3.57 eV. Of that relaxation, 0.35 eV is the correction for the cell's size, mostly for the ions' polarisation beyond it. The motion and its forces are only those within the cell. By the forces that set off that motion, the phonons' mean energy is 45 meV, and so the Huang–Rhys factor is 58. That makes the band 0.80 eV wide at half its height in the cold, and 0.96 eV at 300 K. The two states' parabolas cross 1.2 eV up, which is the classical barrier to capture without light. Any error in DD-RSH-CAM's gap passes into these energies. Stiff modes rule the phonons' mean energy, so the Huang–Rhys factor is a lower bound. This isn't the light of a transition within Zr's own d or f shells, which wasn't calculated. This hybrid's light, as it's calculated here, wasn't checked against measurement.", "Where Zr has a partly filled d or f shell, its levels are less sure, since its starting structures and spins come from semilocal functionals, and a hybrid too can misplace such a shell.", "The charge +1 is stable by only 0.06 eV, which is within this method's error, so it may not be stable at all. In the study in r²SCAN, the last hole at a charge of +2 is bound hardly more deeply, if at all, than one that traps itself in the perfect crystal, which gains 0.81 eV with its self-interaction avoided. So it may belong or pass to the host, and that charge may not be stable. In our tests on oxides of Zn, Cd or main-group metals, DD-RSH-CAM's gap was usually wider than the measured one, in nine of them by 0.7 eV on average. So this gap may be too wide, and levels may lie nearer one edge or both than is given.", "The search can miss holes that are trapped on separate anions, and the hybrid was given a further start for them only where its notes say so, on one choice of atoms. So a state with several holes may lie lower than any here, by some tenths of an eV or more, which would move or add levels on the valence band's side.", "At a charge of +2, some of the holes are in a bond between the host's own O atoms. In DD-RSH-CAM the lowest such bond that we found in the perfect crystal, calculated likewise, has its own level (+2/0) 1.80 eV above the valence-band top. To move two of the defect's holes into one far away would cost 0.69 eV at +2."]}, "run_times": ["HSE06 single point, with a search for lower states, in our DFT code, 2 runs (72 atoms): 205 to 342 s each on 8 vCPUs (AMD EPYC).", "HSE06 relaxation, with a search for lower states, in our DFT code, 5 runs (72 atoms): 194 to 3,120 s each on 8 vCPUs (AMD EPYC, Intel Xeon).", "HSE06 band edges of the host in our DFT code (9 atoms): 13 s on 16 vCPUs (AMD EPYC).", "HSE06 relaxation of the host's own cell in our DFT code (9 atoms): 27 s on 8 vCPUs (AMD EPYC).", "HSE06 band edges of the host in our DFT code (9 atoms): 71 s on 8 vCPUs (Intel Xeon).", "DD-RSH-CAM single point, with a search for lower states, in our DFT code, 2 runs (72 atoms): 249 to 363 s each on 8 vCPUs (AMD EPYC, Intel Xeon).", "DD-RSH-CAM relaxation, with a search for lower states, in our DFT code, 5 runs (72 atoms): 320 to 6,290 s each on 8 vCPUs (AMD EPYC, Intel Xeon).", "DD-RSH-CAM band edges of the host in our DFT code (9 atoms): 24 s on 16 vCPUs (AMD EPYC).", "DD-RSH-CAM relaxation of the host's own cell in our DFT code (9 atoms): 123 s on 8 vCPUs (Intel Xeon).", "DD-RSH-CAM band edges of the host in our DFT code (9 atoms): 52 s on 8 vCPUs (Intel Xeon).", "HSE06 single point of a reference in our DFT code, 2 runs (2 atoms): 20 to 41 s each on 8 vCPUs (AMD EPYC).", "r²SCAN single point, with a search for lower states, in our DFT code, 4 runs (72 atoms): 36 to 218 s each on 8 vCPUs (AMD EPYC, Intel Xeon).", "r²SCAN single point of a reference in our DFT code, 2 runs (2 atoms): 4 to 8 s each on 8 vCPUs (AMD EPYC)."]}